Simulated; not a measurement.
{"formula": "Sc3Zr3TiN8", "space_group": "R-3m", "property": "relaxed structure and formation energy", "method": {"name": "r²SCAN", "program": "dft", "known_error": "On compounds other than oxides and halides in our tests, it missed measured formation enthalpies by 0.06 eV per atom and volumes by 1.6% on average. Its competing phases and elements may have used any of our builds. Put on one zero, their energies agreed within 0.13 meV per atom in nine of ten, but about one magnetic run in fifty ended in another state."}, "notes": ["A learned potential took the relaxation's first steps, and DFT finished it. No distortion of lower symmetry was looked for, except any that an order of spins or orbitals brings, so the crystal may be unstable against one.", "The hull is built from a list of measured and predicted phases of these elements, in the same method. Most of those were relaxed by a learned potential and then loosely by DFT, which in a few left the potential's cell as it was.", "In our tests the cohesive energies of 22 transition metals missed by 0.4 eV per atom on average, and a compound carries its elements' errors in proportion.", "The states at the Fermi level are averaged over about 0.1 eV.", "A label such as N1 counts that element's sites, in the structure's order.", "Our list of phases has no other structure of this formula, so none was compared."], "values": {"formation_energy_eV_per_atom": -1.932, "energy_above_hull_meV_per_atom": 53, "cohesive_energy_eV_per_atom": 6.74, "band_gap_eV": 0.0, "states_at_fermi_level_per_eV_per_atom": 0.12, "unenhanced_sommerfeld_coefficient_mJ_per_K2_per_mol_of_atoms": 0.28, "density_g_per_cm3": 5.23, "volume_Å3_per_atom": 12.04, "magnetic_order": "none", "dimensions_of_bonding": 3, "is_polar": false, "nearest_neighbours_Å": {"Ti–N": 2.09, "Zr–N": 2.23, "Sc–N": 2.24}, "neighbours": {"Sc": "6 N (2 at 2.24 and 4 at 2.26 Å), 4 Zr at 3.17 Å, 2 Ti at 3.17 Å and 4 Sc at 3.17 Å [ScN₆ octahedron, angles 82 to 98°]", "Zr": "6 N (4 at 2.23 and 2 at 2.24 Å), 4 Sc at 3.17 Å, 4 Zr at 3.17 Å and 2 Ti at 3.17 Å [ZrN₆ octahedron, angles 82 to 98°]", "Ti": "6 N at 2.09 Å, 6 Sc at 3.17 Å and 6 Zr at 3.17 Å [TiN₆ octahedron]", "N1": "3 Sc at 2.24 Å and 3 Zr at 2.24 Å", "N2": "1 Ti at 2.09 Å, 2 Zr at 2.23 Å and 2 Sc at 2.26 Å"}, "lowest_mixture_of_other_formulas": [{"formula": "Sc5ZrN6", "space_group": "C2/m", "share_of_atoms": 0.48, "formation_energy_eV_per_atom": -2.178, "structure_is_from": "Alexandria"}, {"formula": "Zr3N4", "space_group": "Pnma", "share_of_atoms": 0.334, "formation_energy_eV_per_atom": -1.806, "structure_is_from": "the Materials Project"}, {"formula": "ZrTi4N6", "space_group": "Cmcm", "share_of_atoms": 0.183, "formation_energy_eV_per_atom": -1.83, "structure_is_from": "Alexandria"}, {"formula": "N2", "space_group": "Pa-3", "share_of_atoms": 0.002, "formation_energy_eV_per_atom": -0.016, "structure_is_from": "the Materials Project"}], "energy_above_that_mixture_meV_per_atom": 53}, "structure": {"cell": {"a": 6.345, "c": 15.537}, "sites": [["Sc", "9d", 0.5, 0, 0.5], ["Zr", "9e", 0.5, 0, 0], ["Ti", "3a", 0, 0, 0], ["N", "6c", 0, 0, 0.2499], ["N", "18h", 0.1566, 0.8434, 0.0766]], "relaxed_in": "r²SCAN", "before_relaxation": {"source": "a calculated one from the Alexandria database", "space_group": "R-3m", "cell": {"a": 6.38, "c": 15.629}, "sites": [["Sc", "9d", 0.5, 0, 0.5], ["Zr", "9e", 0.5, 0, 0], ["Ti", "3a", 0, 0, 0], ["N", "6c", 0, 0, 0.2494], ["N", "18h", 0.1566, 0.8434, 0.0771]]}}, "notes_on_the_results": {"notes": ["Through its 6 N, Sc shares edges with 4 Sc, 4 Zr and 2 Ti, and corners with 6 Zr. Through its 6 N, Zr shares edges with 4 Sc, 4 Zr and 2 Ti, and corners with 6 Sc. Through its 6 N, Ti shares edges with 6 Sc and 6 Zr.", "The formation energy is relative to hcp Sc (ferromagnetic in r²SCAN, unlike the real metal; the moments lower that metal by about 40 meV per Sc atom), ω-Zr (lower in r²SCAN than its usual form), ω-Ti (lower in r²SCAN than its usual form) and N₂ molecules.", "No lower state came from starting with parallel spins."]}, "run_times": {"relaxation_and_ground_state": ["The learned potential PET-MAD, first guess at the structure, which DFT may not use (15 atoms): 13 s on 4 vCPUs (AMD EPYC).", "r²SCAN single point, 5 runs (15 atoms): from 11 s (6×6×6 k-mesh, light settings) to 21 s (8×8×8 k-mesh) on 4 vCPUs (AMD EPYC), summing to 76 s.", "r²SCAN relaxation (15 atoms, 6×6×6 k-mesh, 5 steps): 11 s on 16 vCPUs (AMD EPYC).", "r²SCAN single point with band energies (15 atoms, 6×6×6 k-mesh, bands at 162 k-points): 14 s on 16 vCPUs (AMD EPYC).", "Together these used 13 vCPU-minutes."]}}